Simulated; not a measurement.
{"formula": "NiRe2O8", "space_group": "C2/m", "property": "surface energy and band edges", "of": {"face": "(0 0 1)", "termination": "O, with Re at 1.69 Å beneath it as cut"}, "method": {"name": "r²SCAN+U+rVV10 (U = 2.4 eV on Ni) on a slab, with HSE06 for the band edges that are marked so", "program": "dft", "known_error": "Magnets with a gap are untested, and on ten faces of other crystals ionisation energies were on average 0.8 eV too low in r²SCAN and 0.4 eV off in HSE06, and up to 1.7 and 1.1 too low. No slab in those tests had a U."}, "notes": ["The slab was started in the crystal's magnetic order, and no other was tried at the face.", "Layers, chains or molecules can stay where the learned potential left them, with forces under the limit, so the outer atoms' moves are unsure.", "The moments are sizes, for each element's outermost atoms, however deep those lie. Each is within a sphere whose radius is about 0.4 of its atom's shortest bond, so a change in that bond at the face changes the value by that alone.", "The cut isn't flat, but goes round some atoms.", "The cut breaks no bond between nearest neighbours.", "With a U, the d or f electrons at a face may have several states, and no other was sought.", "The slab is bare and stoichiometric. A learned potential (PET-OMat) chose its cut and starting positions, from which r²SCAN+U+rVV10 relaxed it, with its middle held. A reconstruction may have been missed.", "The values leave out spin–orbit coupling.", "The remaining notes are on the crystal's structure and ground state.", "In our tests on oxides of divalent Mn or Ni, the gap in r²SCAN with a U was mostly too narrow, by up to 1.8 eV.", "r²SCAN+U+rVV10 can choose the wrong magnetic order, or give one to a crystal that really has none."], "caution": "The crystal's structure or ground state is in some doubt; see the notes after the results.", "structure": {"cell": {"a": 9.624, "b": 5.747, "c": 5.658, "beta": 91.65}, "sites": [["Ni", "2a", 0, 0, 0], ["Re", "4i", 0.3277, 0, 0.294], ["O", "4i", 0.1483, 0, 0.2579], ["O", "4i", 0.3623, 0, 0.5924], ["O", "8j", 0.1069, 0.2506, 0.8335]], "relaxed_in": "r²SCAN+U+rVV10 (U = 2.4 eV on Ni)", "starting_structure": "a calculated one from the Materials Project", "slab": {"atoms": 132, "thickness_A": 17.0, "surface_cell": {"a": 5.6, "b": 19.75, "gamma": 91.7}}}, "values": {"surface_energy_J_per_m2": 0.23, "cleavage_energy_meV_per_A2": 29.3, "ionisation_energy_eV": 8.81, "electron_affinity_eV": 5.03, "ionisation_energy_hse06_eV": 9.4, "electron_affinity_hse06_eV": 4.71, "gap_at_face_eV": 3.78, "tensile_surface_stress_averaged_over_directions_N_per_m": 0.2, "outer_atoms_move_out_from_slab_middle_A": {"O": -0.05}, "moment_within_spheres_of_topmost_atoms_μB": {"Ni": 1.73}, "their_moment_within_spheres_in_the_crystal_μB": {"Ni": 1.72}}, "ground_state": {"method": "r²SCAN+U+rVV10", "program": "dft", "energy_above_hull_meV_per_atom": 0, "magnetic_order": "ferromagnetic", "kind_of_order_is_decided_in_this_method": false}, "notes_on_the_results": {"notes": ["The remaining notes are on the crystal's structure and ground state.", "The crystal's relaxation began in space group P-3 with 11 atoms in the primitive cell, and didn't keep that symmetry.", "The magnetic order is undecided, since an order that lay near or below parallel spins in rougher runs has no final run on this structure."]}, "run_times": {"this_property": ["The learned potential PET-OMat, first guess at the structure, which DFT may not use (44 atoms): 15 s on 4 vCPUs (AMD EPYC).", "The learned potential PET-OMat, screening and relaxations of candidate slabs, 5 runs: from 11 s (at most 96 atoms) to 14 min (at most 200 atoms, 1 face) on 16 vCPUs, summing to 32 min.", "r²SCAN+U+rVV10 relaxation in a fixed cell, 5 runs (spin-polarised, cell with vacuum): from 2.1 min (88 atoms, 3 k-points, 7 steps) to 4.5 min (132 atoms, 4 k-points, 6 steps) on 16 vCPUs (AMD EPYC), summing to 16 min.", "r²SCAN+U+rVV10 relaxation in a fixed cell (220 atoms, 4 k-points, spin-polarised, cell with vacuum, 6 steps): 4.4 min on 32 vCPUs (AMD EPYC).", "r²SCAN+U+rVV10 single point, 11 runs (spin-polarised): from 23 s (44 atoms, 28 k-points) to 3.9 min (220 atoms, 4 k-points, cell with vacuum) on 16 vCPUs (AMD EPYC), summing to 16 min.", "r²SCAN+U+rVV10 single point (44 atoms, 40 k-points, spin-polarised): 27 s on 16 vCPUs (AMD EPYC).", "r²SCAN+U+rVV10 single point with band energies, 3 runs (spin-polarised, cell with vacuum): from 5.5 min (132 atoms, 8 k-points, bands at 14 k-points) to 13 min (220 atoms, 4 k-points, bands at 14 k-points) on 16 vCPUs, summing to 25 min.", "r²SCAN+U+rVV10 single point with band energies, 2 runs (11 atoms, 48 k-points, bands at 1 k-point, spin-polarised): 11 to 13 s each on 4 vCPUs (AMD EPYC).", "HSE06 single point with band energies (11 atoms, 48 k-points, bands at 6 k-points, spin-polarised): 37 s on 16 vCPUs (AMD EPYC).", "HSE06 single point, 3 runs (spin-polarised, cell with vacuum): from 8.1 min (88 atoms, 3 k-points) to 11 min (132 atoms, 2 k-points) on 16 vCPUs (AMD EPYC), summing to 29 min.", "Together these used 34 vCPU-hours.", "These runs were for 3 cuts of its faces together."]}}